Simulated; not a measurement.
{"formula": "U2CuSb4", "space_group": "P-4m2", "property": "orbital make-up of the electronic states", "method": {"name": "r²SCAN, with Löwdin's projections of the states", "program": "our DFT code", "known_error": "In our tests on 61 crystals, our DFT code and VASP agreed within 0.05 eV on a centre and 1 point on a share nine times in ten, but another choice of orbitals often changes a share by 10 to 60% of itself, and typically moves a centre by 0.1 eV, or by 0.3 for an early metal's d and 0.7 for a metal's p."}, "notes": ["Our DFT code projects the states on free atoms' orbitals, made orthogonal by Löwdin's method, and our own script averages over energy, so counts and shares are approximate.", "A shell's centre is the mean energy of the middle 80% of its filled states, over all its element's atoms, and its marks are the means around their 10% and 90% points. Its count includes its share of the bonds, so a formally empty shell has one too.", "Energies are from the Fermi level, and states are counted down to −12 eV, or −17 for U 6d, Sb 5s and Sb 5p. A shell may have gaps between its marks, so its centre is a mean and needn't be a level. Weight in a distant band can pull a mark far out, and the centre too.", "In reality the 5f states of U are much changed by spin–orbit coupling and by correlation, which are left out, so their figures are only a rough guide.", "Densities of states are of both spins, and are converged to about 5%, except beside narrow peaks and in dips. Those at the Fermi level are averaged over about 0.1 eV, so beside a steep edge they take in its tail.", "The rest of the states lies in shells that aren't named, such as most elements' outer s, or in no orbital, as between the atoms. Most metals' empty p shells aren't projected on, so their neighbours' counts and shares take in part of that weight.", "The d shell of U is wide enough to take in part of the neighbours' states, so its weight in the filled states and at the Fermi level can be too high.", "These states are calculated without spin–orbit coupling, which would split Sb 5p.", "The remaining notes are on the crystal's structure and ground state.", "A partly filled 5f shell has several states in r²SCAN, and a calculation can end in one that is up to 0.1 eV per atom above the lowest, with another gap and another ranking of the magnetic orders. In our tests, r²SCAN's volumes for metals with moments on uranium ran from 4% too small to 7% too large.", "DFT can miss strong correlation in the 5f bands of uranium, so the real states at the Fermi level may be quite different.", "r²SCAN can give a metal moments that are too large, or that the real one lacks, and can choose the wrong order."], "caution": "The crystal's structure or ground state is in some doubt; see the notes after the results.", "structure": {"cell": {"a": 4.357, "c": 9.467}, "sites": [["U", "2g", 0, 0.5, 0.2387], ["Cu", "1a", 0, 0, 0], ["Sb", "1c", 0.5, 0.5, 0.5], ["Sb", "1d", 0, 0, 0.5], ["Sb", "2g", 0, 0.5, 0.8546]], "relaxed_in": "r²SCAN", "starting_structure": "a calculated one from the Alexandria database"}, "values": {"filled_shells": {"U 6d": {"electrons_per_atom": 2.7, "centre_eV": null, "lower_mark_eV": null, "upper_mark_eV": -0.9}, "U 5f": {"electrons_per_atom": 3.0, "centre_eV": -0.72, "lower_mark_eV": -1.9, "upper_mark_eV": -0.2}, "Cu 3d": {"electrons_per_atom": 9.7, "centre_eV": -3.68, "lower_mark_eV": -4.3, "upper_mark_eV": -2.5}, "Sb 5s": {"electrons_per_atom": 1.5, "centre_eV": -9.42, "lower_mark_eV": -11.0, "upper_mark_eV": -5.4}, "Sb 5p": {"electrons_per_atom": 3.4, "centre_eV": -2.83, "lower_mark_eV": -5.6, "upper_mark_eV": -1.0}}, "states_at_the_fermi_level_per_eV_per_atom": 0.56, "mean_states_per_eV_per_atom_in_ranges_from_the_fermi_level": {"−1.5 to 0 eV": 0.91, "−0.3 to 0 eV": 0.65, "0 to 0.3 eV": 0.49, "0 to 1.5 eV": 1.0}, "shares_at_the_fermi_level_percent": {"U 5f": 56, "Sb 5p": 24, "U 6d": 13, "Cu 3d": 3, "Sb 5s": 2, "the rest": 2}, "states_at_the_fermi_level_per_eV_per_atom_of_its_element": {"U 6d": 0.26, "U 5f": 1.1, "Cu 3d": 0.1, "Sb 5s": 0.016, "Sb 5p": 0.24}}, "ground_state": {"method": "r²SCAN", "program": "our DFT code", "energy_above_hull_meV_per_atom": 0, "magnetic_order": "antiferromagnetic"}, "notes_on_the_results": {"notes": ["Part of U 6d lies far down, among the s bands, which pull its lower mark down to −9.2 eV, and can pull its centre too, which comes out at −3.23 eV, so neither is given as a value.", "Within 1.5 eV of the Fermi level the density of states, per eV and atom and averaged over about 0.1 eV, is highest (2.21) at +0.90 eV. It stays above half of that from +0.78 to +1.08 eV. Within 1.5 eV of the Fermi level it is lowest (0.45) at +0.55 eV.", "The remaining notes are on the crystal's structure and ground state.", "The ground state's moments on uranium are the spins alone, without the orbital moments that spin–orbit coupling brings. The real moments on uranium, and their order, may be quite different, and in many such metals they vanish."]}, "run_times": {"this_property": ["Our DFT code, r²SCAN single point with density of states (28 atoms, 4×4×4 k-mesh, 448-point k-mesh for the density of states, spin-polarised): 9.7 min on 16 vCPUs (Intel Xeon)."]}}